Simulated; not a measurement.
{"formula": "RbPa3S6", "space_group": "P2_1/m", "property": "Bader charges", "method": {"name": "r²SCAN+rVV10, with Bader's analysis of the density", "program": "our DFT code", "known_error": "In our tests on over 100 crystals, our DFT code's and VASP's mean charges of an element differed by 0.01 e in the median, and by about 0.3 e at most, in perchlorates, where our DFT code's match a calculation with all the electrons."}, "notes": ["Sites are numbered by element in the order of the structure's list, and are given only where an element's atoms differ by 0.05 e or more.", "A Bader charge is not an oxidation state: in a salt it's usually smaller, and in an alloy it also counts how the atoms share the space.", "Our own script averages the atoms' charges, and gives any maximum of the density on a bond between two like atoms of a non-metal or metalloid to those atoms.", "Electrons between the atoms, as in an electride, count as an atom's unless the density has a maximum there.", "The values leave out spin–orbit coupling.", "The remaining notes are on the crystal's structure and ground state.", "Few compounds of Pa have been made, so a missing competing phase is likelier than usual.", "A partly filled 5f shell has several states in r²SCAN, and a calculation can end in one that is up to 0.1 eV per atom above the lowest, with another gap and another ranking of the magnetic orders.", "r²SCAN puts the filled 5f levels of protactinium too high and the empty ones too low, which can close a gap, and then makes its magnetic order unreliable.", "r²SCAN+rVV10 can give a metal moments that are too large, or that the real one lacks, and can choose the wrong order."], "caution": "The crystal's structure or ground state is in some doubt; see the notes after the results.", "values": {"mean_charges_e": {"Rb": 0.81, "Pa": 2.16, "S": -1.21}, "charges_of_unlike_sites_e": {"Pa1": 2.14, "Pa2": 2.11, "Pa3": 2.22, "S1": -1.21, "S2": -1.26, "S3": -1.13, "S4": -1.19, "S5": -1.24, "S6": -1.24}, "mean_basin_volumes_Å3": {"Rb": 26.4, "Pa": 20.4, "S": 28.4}}, "structure": {"cell": {"a": 11.401, "b": 4.087, "c": 11.607, "beta": 107.7}, "sites": [["Rb", "2e", 0.0823, 0.25, 0.1906], ["Pa", "2e", 0.1633, 0.25, 0.5739], ["Pa", "2e", 0.4988, 0.25, 0.335], ["Pa", "2e", 0.6803, 0.25, 0.0113], ["S", "2e", 0.1561, 0.25, 0.9384], ["S", "2e", 0.3737, 0.25, 0.5089], ["S", "2e", 0.4735, 0.25, 0.0922], ["S", "2e", 0.6701, 0.25, 0.7667], ["S", "2e", 0.734, 0.25, 0.2743], ["S", "2e", 0.9274, 0.25, 0.5896]], "relaxed_in": "r²SCAN+rVV10", "starting_structure": "a calculated one from the Alexandria database"}, "ground_state": {"method": "r²SCAN+rVV10", "program": "our DFT code", "energy_above_hull_meV_per_atom": 66, "magnetic_order": "ferromagnetic"}, "notes_on_the_results": {"notes": ["The remaining notes are on the crystal's structure and ground state.", "The ground state's moments on protactinium are the spins alone, without the orbital moments that spin–orbit coupling brings. The real moments on protactinium, and their order, may be quite different, or they may vanish."]}, "run_times": {"this_property": ["Our DFT code, r²SCAN+rVV10 single point with Bader charges (20 atoms, 288 k-points, spin-polarised): 4.9 min on 16 vCPUs (Intel Xeon)."]}}